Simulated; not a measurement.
{"material": "amorphous Al₅₄La₄₆ oxynitride with 5% N", "nominal_atomic_percent": {"Al": 21.92, "La": 18.67, "N": 2.97, "O": 56.44}, "how_its_cells_were_made": "The learned potential PET-MAD-S 1.6 cooled 6 melts of about 101 atoms (starting temperature 3400 to 4200 K) at 76 to 93 K/ps, with its pressure corrected to DFT's, to 45% of their starting temperature, and then to 300 K in a few ps. VASP, in r²SCAN+rVV10 without spin, then relaxed each glass's atoms and volume at 0 K. Springs kept the hot anions from pairing. So fast a quench leaves more disorder than a real glass has, and the composition may really crystallise or unmix.", "cell": "Number 4 of 6. One cell's values scatter about the glass's.", "atoms_in_the_cell": {"Al": 22, "La": 19, "N": 3, "O": 57}, "structure": {"method": "A learned potential's quench, last relaxed in r²SCAN+rVV10 by our DFT code.", "cubic_cell_side_angstrom": 11.347, "positions_angstrom": {"Al": [[7.7, 2.82, 0.48], [3.2, 9.76, 0.52], [3.63, 10.63, 6.67], [2.09, 2.06, 1.73], [0.46, 0.23, 6.54], [3.4, 6.78, 0.7], [10.57, 1.63, 8.9], [0.66, 6.89, 8.47], [7.5, 3.46, 3.36], [9.26, 9.06, 3.43], [3.3, 11.32, 3.55], [5.23, 7.4, 4.43], [7.77, 0.33, 3.07], [7.53, 9.99, 0.37], [0.28, 0.08, 3.46], [10.08, 3.41, 11.29], [0.86, 7.98, 11.34], [11.13, 8.53, 6.05], [7.35, 7.13, 8.34], [2.84, 7.66, 6.35], [5.5, 9.94, 2.67], [6.77, 7.37, 1.97]], "La": [[3.33, 4.82, 3.51], [1.16, 8.25, 3.13], [9.43, 4.73, 8.32], [1.79, 4.32, 10.75], [6.78, 1.22, 8.69], [5.32, 2.07, 5.62], [8.45, 5.98, 4.93], [4.96, 1.19, 0.8], [11.07, 3.81, 3.07], [9.26, 2.0, 5.94], [10.39, 11.29, 0.56], [2.65, 1.13, 9.02], [9.32, 6.57, 0.43], [6.57, 9.84, 5.94], [5.01, 9.28, 9.3], [9.65, 9.21, 8.85], [5.94, 5.01, 10.52], [1.47, 4.03, 6.82], [5.4, 5.16, 6.75]], "N": [[4.75, 0.04, 7.91], [6.62, 4.01, 4.87], [0.31, 1.8, 7.48]], "O": [[6.38, 2.41, 10.73], [8.16, 11.25, 1.42], [3.6, 3.72, 5.7], [0.54, 1.28, 2.16], [11.2, 2.63, 10.23], [0.21, 8.09, 9.73], [2.84, 6.92, 2.36], [3.84, 6.66, 5.24], [4.07, 8.29, 0.08], [8.09, 10.22, 4.06], [1.44, 8.31, 5.52], [5.86, 3.15, 7.76], [3.9, 10.4, 2.05], [2.69, 3.38, 8.77], [6.43, 9.08, 1.48], [2.02, 11.04, 7.07], [10.9, 4.66, 0.77], [9.29, 2.13, 0.81], [6.0, 0.26, 2.95], [4.09, 11.32, 5.1], [10.54, 10.18, 2.81], [9.93, 4.23, 6.03], [5.63, 6.56, 2.98], [7.34, 8.88, 8.01], [3.37, 1.58, 2.84], [10.74, 10.13, 6.71], [10.18, 8.12, 4.61], [0.28, 5.22, 8.88], [6.53, 10.71, 10.49], [3.99, 8.91, 6.89], [11.16, 7.58, 1.34], [3.68, 10.88, 10.64], [10.73, 7.41, 7.33], [8.39, 7.69, 2.65], [4.07, 5.19, 0.35], [1.95, 6.66, 11.05], [2.79, 1.97, 0.13], [8.85, 4.6, 3.04], [5.73, 6.69, 8.87], [5.15, 9.09, 4.09], [8.99, 2.3, 8.38], [11.24, 0.89, 4.93], [10.31, 0.03, 9.6], [6.98, 6.47, 0.52], [9.02, 9.25, 11.19], [2.2, 6.67, 7.64], [6.56, 7.37, 5.55], [8.5, 4.15, 10.83], [1.49, 9.49, 0.67], [8.36, 1.86, 3.68], [1.76, 10.56, 3.67], [1.2, 4.82, 4.44], [7.29, 0.72, 6.36], [1.84, 3.76, 1.96], [6.66, 3.08, 1.84], [7.73, 5.81, 7.24], [8.69, 6.86, 9.45]]}}, "density": {"method": "The volume that VASP's r²SCAN+rVV10 gave after the learned potential's quench.", "known_error": "It was 4% from the measured density (root mean square) in 45 oxide glasses and dense films.", "g_per_cm3": 4.76}, "thermal_conductivity": {"method": "Calculated by the harmonic theory of Allen and Feldman, in r²SCAN+rVV10 without spin, by our plane-wave PAW DFT code. That relaxed the cell's atoms again at its volume, to 0.003 eV/Å, and found its force constants by perturbation theory, at 500 eV and Γ. They were interpolated to 4×4×4 wavevectors, with the long-ranged forces of the Born charges. A mode's diffusivity sums its couplings to the others by the heat flux, and we gave that sum's delta function a Gaussian's standard deviation of 1.1 meV, which is four spacings of the lower half of the modes. The modes have Bose–Einstein statistics, and the structure is frozen at every temperature. Anharmonicity, the long free paths of sound waves, any electrons' heat and a film's interfaces are left out.", "known_error": "It usually reads low, and it failed its check on films. For about 55 bulk oxide glasses at room temperature, it gave a median 0.8 of the measured value, and 0.65 to 1.1 for eight in ten. About a quarter of those were measured as diffusivities, which we multiplied by our own heat capacities. For 19 oxide and nitride films the median was 0.8 too, but that range was 0.5 to 1.6, and it predicted the changes between one laboratory's films no better than assuming none. In–Zn and In–Ga–Zn oxides read 0.45 to 0.75, and no oxide of Hf or Zr could be checked. Other temperatures are nearly unchecked, and the cold values can be much lower still, as Si₃N₄'s was at 100 K.", "at_300_k_w_per_m_k": 0.757, "along_x_y_and_z_at_300_k_w_per_m_k": [0.752, 0.717, 0.8], "by_temperature_w_per_m_k": {"100 K": 0.382, "150 K": 0.529, "200 K": 0.633, "250 K": 0.705, "300 K": 0.757, "400 K": 0.821, "500 K": 0.858, "600 K": 0.88}}, "dielectric_response": {"method": "Perturbation theory in r²SCAN+rVV10 by our DFT code, on a shifted 2×2×2 mesh, with the ions' part from the harmonic modes at Γ. One soft mode can dominate that part in a cell.", "known_error": "These weren't themselves checked against measurements. In 356 oxide cells both constants were a median 2% above those of a method in VASP, whose static constant erred by about 25% against measured oxides. That one was 1.6 to 1.8 times too high for five of nine films with much La or Zr, and only 0.4 to 0.6 of the four highest measured constants, those of Nb₂O₅, SrTa₂O₆, LaLuO₃ and a bismuth borate.", "electronic_dielectric_constant": 3.58, "static_dielectric_constant": 15.6, "mean_born_charges_e": {"Al": 2.61, "La": 3.92, "N": -2.64, "O": -2.17}}, "run_times": ["r²SCAN+rVV10 relaxation, perturbation theory with a field and Allen–Feldman sums in our DFT code (101 atoms): 580 s on 16 vCPUs (AMD EPYC)."]}